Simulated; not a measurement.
{"formula": "PdO2", "space_group": "P-3m1", "property": "dielectric response", "method": {"name": "r²SCAN perturbation theory for the field, and r²SCAN+rVV10 finite displacements for the vibrations, at 0 K", "program": "dft", "known_error": "In our tests against measurements, in r²SCAN, electronic permittivities over 5, in transition metals' compounds, were typically 16% too high (12 crystals), and static ones under 20 in those compounds were 13% off (10, mostly measured at room temperature)."}, "notes": ["In our tests on crystals that have gaps under 1.5 eV and no Pb or Bi, the electronic permittivity was up to 40% off.", "The indices and the reflectance, at normal incidence, hold well below the gap and above the vibrations, and the polarisability is by Clausius and Mossotti's relation. A single permittivity is a mean over directions, and the single index and the reflectance follow from the mean electronic permittivity. The principal indices are listed lowest first, and the birefringence is their spread.", "Tensors have x along a and y in the plane of a and b, and a Born tensor is that of the atom at its site's listed position, with a row for each direction of the field.", "The listed frequencies are harmonic, at Γ and transverse, with each degenerate set given once. Stability away from Γ wasn't calculated.", "The remaining notes are on the crystal's structure and ground state.", "In our tests on compounds of Rh, Ir, Pd, Pt or Au with oxygen or a halogen, the gap in r²SCAN+rVV10 was typically 30 to 50% narrower than HSE06's, which may itself be too wide."], "caution": "The crystal's structure or ground state is in some doubt; see the notes after the results.", "values": {"static_permittivity": 13.7, "electronic_permittivity": 10.2, "ionic_permittivity": 3.47, "refractive_index": 3.2, "principal_refractive_indices": [2.169, 3.607, 3.607], "birefringence": 1.438, "reflectance_below_the_gap": 0.274, "electronic_polarisability_Å3_per_formula_unit": 6.01, "static_permittivity_tensor": [[18.1, 0, 0], [0, 18.1, 0], [0, 0, 4.84]], "electronic_permittivity_tensor": [[13.0, 0, 0], [0, 13.0, 0], [0, 0, 4.7]], "born_charges_e": [{"site": "Pd", "mean": 3.64, "tensor": [[5.0, 0, 0], [0, 5.0, 0], [0, 0, 0.91]]}, {"site": "O", "mean": -1.82, "tensor": [[-2.5, 0, 0], [0, -2.5, 0], [0, 0, -0.46]]}], "infrared_active_frequencies_cm-1": [540, 594], "permittivity_that_each_adds": [3.42, 0.05], "other_optical_frequencies_cm-1": [516, 520], "highest_polar_longitudinal_frequency_cm-1": 638}, "structure": {"cell": {"a": 3.05, "c": 4.14}, "sites": [["Pd", "1a", 0, 0, 0], ["O", "2d", "1/3", "2/3", 0.2338]], "relaxed_in": "r²SCAN+rVV10", "starting_structure": "a calculated one from the Alexandria database"}, "ground_state": {"method": "r²SCAN+rVV10", "program": "dft", "energy_above_hull_meV_per_atom": 32, "magnetic_order": "none"}, "notes_on_the_results": {"notes": ["Of the 3.47 that the ions add to the mean permittivity, 3.42 comes from the vibration at 540 cm⁻¹ (kinetic energy 77% O and 23% Pd). The polar vibrations' mean frequency, weighted by what each adds and taken over inverse squares, is 541 cm⁻¹.", "The lowest optical vibration's kinetic energy is 100% O, and the highest one's 77% O and 23% Pd.", "The structure's symmetry forbids piezoelectricity.", "The remaining notes are on the crystal's structure and ground state.", "The crystal lies 32 meV per atom above another structure of this formula, one built by analogy with a form of PtO₂, in space group Pnnm."]}, "run_times": {"this_property": ["r²SCAN+rVV10 finite-difference Γ-point phonons with their ground state (3 atoms, 525 k-points): 21 s on 4 vCPUs (Intel Xeon).", "r²SCAN DFPT permittivity and Born charges with their ground state (3 atoms, 525 k-points, further k-points of its own for the field's response): 22 s on 4 vCPUs (Intel Xeon).", "Together these used 2.9 vCPU-minutes."]}}